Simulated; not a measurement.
{"material": "amorphous SiO₂/largely crystalline HfO₂ with an oxide layer of 75% Y and 25% P", "family": "dipole layers between amorphous silica and largely crystalline hafnia", "design": {"dopant": "P", "codopant": "Y", "share": 75}, "added_cations_1e14_per_cm2": {"P": 1.81, "Y": 5.44}, "method": "Learned potentials made this structure. NEP89 quenched the two films, and PET-MAD relaxed them, and then, with every mass set to 25 u, melted the middle of the stack at 5000 K, held it at 3200 K for 4.5 ps, cooled it to 1400 K in 9 ps and then to 100 K, and relaxed it. r²SCAN at 500 eV (PAW, Γ point, dipole correction) then relaxed it for up to 12 steps, towards 0.12 eV/Å. Atoms tagged 0 stayed where the potentials put them, and those tagged 2 moved as one body. The undoped stacks' and crystalline oxides' values were calculated beforehand in the DFT code, with the same PAW files. A threshold shift is the vacuum step of a blank, which is the same stack with a layer of HfO₂, less this stack's. In trials with P alone, no chain of bonds joined the silica to the hafnia in 3 of 16 cells. The shift of such a cell is that of two separate faces with the oxide between them, and not of a bonded gate stack.", "check_against_measurements": "This method missed its check: for six elements, differences between mean shifts were 0.32 V off, where 0.25 was allowed and predicting no change gives 0.44. That supports a large change's direction, and not its size. The other quantities are unchecked. No measured shift was compared for P. Measured with Y alone, in other stacks: −0.14 V for 0.1 nm of its oxide, and −0.22 V for 0.7 nm (Zheng et al., IEEE Transactions on Electron Devices, 2022).", "limits": "There is no silicon channel, gate metal or fixed charge, and the layer was put at the interface by hand. The potentials have no explicit long-range electrostatics. PET-MAD's energies favour large dipoles more than r²SCAN's do, so it probably exaggerates differences between layers. The slab's free faces can set its gap. The melt's height is fixed by an assumed volume for each oxide, which the added thickness mostly repeats.", "note": "This is one small glass. Its step scatters from glass to glass by 0.6 to 1.2 V, depending on the layer, so only the mean of many is a prediction. A state's shares are as the DFT code divides it among the atoms, and another division would give other shares.", "zero_of_the_shifts": "The blank only adds HfO₂ to HfO₂, which should shift nothing, yet its vacuum step lies 0.26 ± 0.05 V from that of the stack with no layer, for an unknown cause. So the zero of these shifts is unsure by about that much, and those from the blank were mostly more negative than the measured ones.", "threshold_shift_of_all_cells_V": {"mean": -0.339, "standard_error": 0.076, "cells": 128, "mean_from_the_stack_with_no_layer": -0.074}, "r2SCAN": {"vacuum_step_hafnia_less_silica_eV": -2.501, "slab_gap_eV": 3.553, "highest_filled_state_shares": {"O": 0.95, "Si": 0.01, "Hf": 0.02, "P": 0.0, "Y": 0.02}, "lowest_empty_state_shares": {"O": 0.4, "Si": 0.0, "Hf": 0.6, "P": 0.0, "Y": 0.0}, "threshold_shift_V": 1.474, "largest_force_left_eV_per_angstrom": 0.049, "dopants": {"P": {"effective_coordination_number": 3.89, "oxygen_bond_angstrom": 1.537, "share_of_its_oxygens_on_Si": 0.0, "share_of_its_oxygens_on_Hf": 0.38}, "Y": {"effective_coordination_number": 5.27, "oxygen_bond_angstrom": 2.259, "share_of_its_oxygens_on_Si": 0.27, "share_of_its_oxygens_on_Hf": 0.62}}, "Si_O_Si_bridges": 43, "oxygens_on_one_Si": 10, "O_O_bonds": 0}, "structure_from_the_learned_potentials": {"cell_angstrom": [10.5, 10.5, 30.0], "elements": "O Si O Si O O O O O O Si O Si O O O O Si O Si O O O Si O O Si O O O O Si Si Si O O Si O Si O O O O O O O Si Si Si O Si O Si Si O Si O O O O Si O Si Si O O O O O O Si O O Hf O O O O O O O Hf O O Hf O O Hf Hf Hf Hf O O O O O Hf O O O O O Hf O Hf Hf Hf O Hf O Hf Hf O O O Hf O Hf Hf O O O O Hf O O O O O O Hf O O Hf O O Hf O O Hf Hf O O O O O O O O O P O Y O Y Y Y O O O O O O Y Y P", "tags": "1000110001011011010110111001100111110001110011100010011110000100000001001121121222111222111222112121122121211221121121122122122221122211211222111111111111111111111111", "positions_angstrom": [[1.192, 3.136, 10.585], [8.499, 0.38, 6.699], [6.005, 5.307, 8.292], [9.253, 5.872, 7.234], [5.998, 9.364, 16.884], [7.263, 3.514, 9.756], [2.183, 1.842, 8.48], [8.112, 10.235, 8.142], [0.698, 2.908, 6.56], [5.889, 9.196, 9.74], [9.8, 2.844, 7.407], [9.255, 9.203, 10.397], [0.98, 1.864, 9.595], [5.594, 0.103, 7.673], [10.008, 3.632, 12.637], [8.791, 1.392, 10.935], [1.512, 9.627, 8.149], [4.664, 8.657, 10.716], [10.091, 1.973, 8.743], [9.251, 7.538, 10.05], [4.861, 3.968, 10.54], [7.318, 10.379, 5.687], [6.533, 1.069, 9.898], [1.078, 3.334, 12.201], [6.899, 7.574, 13.122], [7.854, 5.862, 6.402], [1.434, 7.113, 6.385], [3.692, 0.315, 14.925], [4.778, 3.743, 13.375], [1.994, 0.681, 6.12], [9.397, 4.352, 7.773], [9.766, 0.093, 11.093], [0.934, 2.715, 15.654], [9.579, 4.466, 13.969], [5.205, 7.157, 11.059], [3.14, 8.475, 10.03], [5.011, 2.874, 6.484], [5.503, 6.865, 6.184], [4.252, 7.87, 6.192], [7.882, 7.02, 10.734], [0.719, 0.514, 10.455], [1.493, 1.879, 12.811], [9.069, 6.907, 8.498], [4.816, 9.271, 5.476], [0.543, 1.219, 15.058], [1.859, 4.657, 12.744], [5.642, 3.879, 12.038], [2.5, 8.381, 8.54], [2.096, 2.129, 6.876], [8.59, 2.023, 6.677], [0.807, 0.584, 13.545], [5.71, 4.23, 5.903], [5.738, 3.947, 9.168], [6.637, 6.802, 11.719], [6.554, 5.229, 12.121], [7.406, 2.165, 10.669], [0.097, 7.016, 10.733], [1.685, 7.072, 8.004], [0.053, 6.23, 6.266], [9.991, 10.393, 6.393], [1.025, 9.971, 6.618], [6.66, 2.587, 12.056], [6.66, 10.376, 8.855], [6.28, 5.552, 6.69], [3.852, 8.416, 7.659], [5.303, 1.534, 5.602], [3.381, 3.003, 6.45], [5.571, 2.79, 8.029], [1.128, 8.597, 5.79], [1.073, 2.614, 17.296], [5.718, 0.02, 6.05], [2.946, 6.941, 5.699], [9.805, 7.622, 19.028], [7.43, 6.396, 14.617], [6.427, 9.111, 22.704], [2.451, 3.114, 15.249], [6.823, 8.17, 19.323], [6.425, 3.864, 22.705], [8.131, 10.456, 20.898], [8.178, 3.538, 24.516], [8.177, 8.789, 24.517], [4.675, 4.978, 22.999], [2.398, 6.105, 16.34], [1.173, 10.284, 20.856], [1.062, 8.942, 18.99], [9.926, 9.112, 22.701], [1.184, 1.096, 24.464], [8.176, 10.227, 22.991], [1.306, 3.72, 18.971], [2.799, 1.02, 20.337], [9.882, 0.902, 20.326], [9.929, 1.137, 22.51], [4.678, 1.096, 24.463], [2.923, 3.865, 22.706], [5.867, 1.314, 16.131], [10.402, 3.865, 15.235], [4.677, 10.226, 22.992], [6.123, 3.062, 19.804], [1.174, 3.536, 24.524], [5.716, 5.584, 15.17], [6.293, 5.423, 18.781], [6.426, 6.388, 22.514], [2.926, 7.642, 24.096], [9.976, 4.672, 18.97], [2.926, 2.389, 24.091], [4.678, 4.088, 18.782], [9.926, 2.391, 24.092], [2.855, 5.042, 18.86], [7.925, 4.028, 18.955], [1.172, 8.789, 24.518], [1.176, 4.976, 22.998], [10.097, 6.235, 20.362], [8.154, 5.517, 20.76], [2.929, 1.142, 22.504], [4.534, 7.722, 20.51], [2.972, 6.442, 20.364], [4.672, 3.536, 24.52], [6.28, 6.614, 20.402], [3.493, 9.154, 13.926], [9.929, 3.861, 22.705], [8.169, 1.099, 24.461], [1.249, 5.059, 20.851], [1.182, 6.348, 24.468], [1.175, 10.228, 22.99], [0.988, 2.237, 20.236], [2.931, 6.392, 22.511], [2.925, 9.116, 22.709], [9.926, 6.388, 22.514], [8.178, 6.348, 24.469], [6.07, 0.602, 18.515], [6.601, 1.233, 20.387], [6.424, 1.138, 22.505], [4.677, 8.785, 24.517], [6.427, 7.64, 24.096], [1.626, 9.677, 13.542], [8.486, 2.278, 19.87], [9.926, 7.644, 24.093], [4.638, 5.178, 20.842], [4.721, 0.227, 20.75], [6.424, 2.39, 24.089], [8.178, 4.978, 22.996], [4.676, 6.345, 24.473], [2.768, 10.274, 18.744], [3.33, 2.522, 19.145], [4.386, 9.406, 12.125], [9.98, 0.072, 12.718], [1.31, 7.587, 20.484], [8.116, 7.315, 16.134], [8.055, 0.253, 16.954], [8.014, 4.371, 14.362], [2.536, 7.521, 16.835], [4.624, 3.548, 16.903], [1.009, 6.751, 12.618], [9.74, 6.075, 13.79], [4.794, 9.11, 18.82], [3.469, 5.145, 14.518], [3.503, 1.611, 16.503], [3.502, 8.367, 16.024], [3.082, 7.584, 18.362], [7.645, 3.572, 17.173], [10.076, 10.231, 18.748], [1.18, 8.263, 17.05], [2.916, 7.133, 13.606], [8.33, 8.611, 17.73], [6.35, 3.445, 15.449], [6.558, 0.29, 17.01]]}, "structure_after_r2SCAN": {"cell_angstrom": [10.5, 10.5, 30.0], "elements": "O Si O Si O O O O O O Si O Si O O O O Si O Si O O O Si O O Si O O O O Si Si Si O O Si O Si O O O O O O O Si Si Si O Si O Si Si O Si O O O O Si O Si Si O O O O O O Si O O Hf O O O O O O O Hf O O Hf O O Hf Hf Hf Hf O O O O O Hf O O O O O Hf O Hf Hf Hf O Hf O Hf Hf O O O Hf O Hf Hf O O O O Hf O O O O O O Hf O O Hf O O Hf O O Hf Hf O O O O O O O O O P O Y O Y Y Y O O O O O O Y Y P", "tags": "1000110001011011010110111001100111110001110011100010011110000100000001001121121222111222111222112121122121211221121121122122122221122211211222111111111111111111111111", "positions_angstrom": [[1.222, 3.048, 10.562], [8.499, 0.38, 6.699], [6.005, 5.307, 8.292], [9.253, 5.872, 7.234], [6.169, 8.961, 16.391], [7.271, 3.503, 9.758], [2.183, 1.842, 8.48], [8.112, 10.235, 8.142], [0.698, 2.908, 6.56], [5.919, 9.17, 9.728], [9.8, 2.844, 7.407], [9.199, 9.126, 10.325], [0.978, 1.798, 9.565], [5.594, 0.103, 7.673], [10.045, 3.352, 12.61], [8.802, 1.31, 10.901], [1.512, 9.627, 8.149], [4.698, 8.597, 10.668], [10.091, 1.973, 8.743], [9.244, 7.473, 10.047], [4.864, 3.928, 10.536], [7.318, 10.379, 5.687], [6.516, 1.067, 9.896], [1.117, 3.129, 12.172], [6.863, 7.476, 13.115], [7.854, 5.862, 6.402], [1.434, 7.113, 6.385], [3.637, -0.273, 15.175], [4.769, 3.499, 13.291], [1.994, 0.681, 6.12], [9.397, 4.352, 7.773], [9.754, -0.008, 11.008], [0.96, 2.389, 15.507], [9.613, 4.209, 13.923], [5.226, 7.079, 10.972], [3.16, 8.457, 10.025], [5.011, 2.874, 6.484], [5.503, 6.865, 6.184], [4.252, 7.87, 6.192], [7.904, 6.896, 10.748], [0.702, 0.421, 10.374], [1.574, 1.652, 12.698], [9.069, 6.907, 8.498], [4.816, 9.271, 5.476], [0.552, 0.918, 14.893], [1.872, 4.454, 12.74], [5.659, 3.78, 12.001], [2.5, 8.381, 8.54], [2.096, 2.129, 6.876], [8.59, 2.023, 6.677], [0.868, 0.34, 13.385], [5.71, 4.23, 5.903], [5.738, 3.947, 9.168], [6.628, 6.734, 11.694], [6.511, 5.168, 12.173], [7.446, 2.132, 10.638], [0.098, 6.977, 10.739], [1.685, 7.072, 8.004], [0.053, 6.23, 6.266], [9.991, 10.393, 6.393], [1.025, 9.971, 6.618], [6.736, 2.544, 12.044], [6.66, 10.376, 8.855], [6.28, 5.552, 6.69], [3.852, 8.416, 7.659], [5.303, 1.534, 5.602], [3.381, 3.003, 6.45], [5.571, 2.79, 8.029], [1.128, 8.597, 5.79], [1.12, 2.17, 17.129], [5.718, 0.02, 6.05], [2.946, 6.941, 5.699], [9.855, 7.171, 18.735], [7.385, 6.103, 14.473], [6.444, 8.621, 22.394], [2.482, 2.783, 15.125], [6.813, 7.721, 18.911], [6.442, 3.374, 22.395], [8.144, 9.937, 20.578], [8.194, 3.048, 24.206], [8.194, 8.299, 24.207], [4.692, 4.488, 22.688], [2.105, 5.706, 16.084], [1.196, 9.771, 20.549], [1.071, 8.463, 18.779], [9.943, 8.622, 22.39], [1.2, 0.606, 24.153], [8.192, 9.737, 22.68], [1.329, 3.256, 18.793], [2.851, 0.486, 20.03], [9.89, 0.443, 20.021], [9.946, 0.647, 22.199], [4.694, 0.606, 24.153], [2.94, 3.375, 22.396], [5.924, 0.947, 15.768], [10.422, 3.568, 15.183], [4.694, 9.736, 22.681], [6.15, 2.517, 19.554], [1.191, 3.046, 24.214], [5.699, 5.294, 15.084], [6.322, 4.937, 18.518], [6.443, 5.898, 22.204], [2.942, 7.152, 23.785], [9.998, 4.188, 18.714], [2.942, 1.899, 23.78], [4.72, 3.618, 18.612], [9.943, 1.901, 23.781], [2.886, 4.558, 18.602], [7.96, 3.533, 18.689], [1.188, 8.299, 24.208], [1.193, 4.486, 22.688], [10.1, 5.768, 20.062], [8.165, 5.067, 20.465], [2.945, 0.652, 22.193], [4.529, 7.239, 20.0], [2.958, 5.986, 20.078], [4.689, 3.046, 24.209], [6.301, 6.202, 20.059], [3.54, 8.84, 13.828], [9.946, 3.371, 22.394], [8.186, 0.609, 24.151], [1.253, 4.572, 20.568], [1.199, 5.858, 24.157], [1.192, 9.738, 22.68], [1.032, 1.732, 20.005], [2.948, 5.902, 22.201], [2.941, 8.626, 22.398], [9.942, 5.898, 22.204], [8.195, 5.858, 24.159], [5.812, 0.102, 18.125], [6.57, 0.645, 20.028], [6.441, 0.648, 22.195], [4.694, 8.295, 24.207], [6.444, 7.15, 23.785], [1.727, 9.459, 13.342], [8.495, 1.763, 19.554], [9.943, 7.154, 23.783], [4.658, 4.726, 20.559], [4.738, -0.242, 20.515], [6.441, 1.9, 23.778], [8.195, 4.488, 22.686], [4.693, 5.855, 24.163], [2.818, 9.765, 18.454], [3.361, 2.029, 18.877], [4.47, 9.296, 12.117], [10.005, -0.128, 12.617], [1.279, 7.106, 20.313], [8.198, 6.864, 16.003], [8.035, -0.007, 16.893], [8.037, 4.111, 14.255], [2.371, 7.082, 16.612], [4.687, 3.167, 16.72], [1.012, 6.56, 12.578], [9.792, 5.804, 13.703], [4.724, 8.457, 18.076], [3.465, 4.848, 14.441], [3.488, 1.292, 16.478], [3.646, 7.732, 16.053], [2.739, 7.069, 18.181], [7.688, 3.08, 16.924], [10.114, 9.782, 18.457], [1.155, 8.022, 16.675], [2.961, 6.9, 13.548], [8.411, 8.292, 17.457], [6.355, 3.099, 15.216], [6.551, -0.077, 16.686]]}, "run_times": ["melt and quench of 2 cells with the learned potential PET-MAD, 64 runs (166 atoms): 2,109 to 5,119 s each on 4 vCPUs (AMD EPYC, Intel Xeon).", "r²SCAN relaxation, 128 runs (166 atoms): 110 to 1,414 s each on 16 vCPUs (AMD EPYC, Intel Xeon).", "HSE06 single point, 4 runs (166 atoms): 738 to 1,141 s each on 16 vCPUs (Intel Xeon)."]}